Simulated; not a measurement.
{"title": "Infrared bands before and after a step. First ligand exchange, on zinc-blende ZnS(110), with one H₂S for each top Zn, a third of them split into SH and H: MoO₂Cl₂ binds at S–H and loses Cl as HCl", "sort": "first ligand exchange", "process": "Steps of this sort occur in a precursor's half-cycle of atomic layer deposition. These molecules and this surface are one of many combinations that were calculated for comparison, and need not be a working process.", "equation": "S–H* + MoO₂Cl₂ → S–MoO₂Cl* + HCl", "notation": "A star marks what is bound to the surface.", "surface": "zinc-blende ZnS(110), with one H₂S for each top Zn, a third of them split into SH and H", "molecules": ["MoO₂Cl₂, dichlorodioxomolybdenum", "HCl, hydrogen chloride"], "series": [{"series": "on several surfaces: MoO₂Cl₂ binds at X–H and loses Cl as HCl", "what_changes": "the surface", "here": "zinc-blende ZnS(110), with one H₂S for each top Zn, a third of them split into SH and H"}], "method": {"structures": "The slab was cut from the bulk crystal, with 5 atomic layers and a bare, relaxed back. The lowest 2 are held. The top's arrangement is the lowest in DFT of several that annealing with the learned potential PET-MAD-S proposed. The cell has r²SCAN+rVV10's own lattice constants. Its whole H₂S molecules would probably leave at the temperatures of deposition. A learned potential (or in a few steps a rule) proposed the step's product, and r²SCAN+rVV10 in our DFT code relaxed it and the surface before the step. Lower forms may exist. The periodic cell is 11.39 by 10.74 Å at 90°, with about 10 Å of vacuum along z. For this record each method relaxed all but the 24 held atoms again, in that same cell, by our quasi-Newton optimiser on VASP's forces, to 0.015 eV/Å unless a doubt says otherwise.", "dft": "Plane-wave PAW DFT in VASP 6.6.1, with a cutoff of 520 eV, a 2×2 mesh of k-points shifted from Γ by 0.5 and 0.5 of a step, Gaussian smearing of 0.01 eV, a dipole correction, and no spin unless a note says so. A value is r²SCAN+rVV10's unless it names another method.", "vibrations": "Each method's force constants are from central differences of its forces, at ±0.03 Å, or ±0.015 Å for an H on C, N, O, F or another H. Only the atoms whose positions are listed move: the added and the reacting groups, some other groups whose bond to H the step stretches, shortens or turns, and some of the atoms that hold them. The others are held in place, and atoms that a translation of the slab relates share their constants.", "bands": "A band gathers nearby modes with one assignment, and gives their summed intensity and their mean wavenumber, weighted by the intensities of r²SCAN+rVV10's modes. Another method's modes, and those with every moving H replaced by D, are matched by overlap, and left out where that is poor. Modes under 300 cm⁻¹ aren't given, nor the slab's own, nor most that are dark because like groups move out of phase. A band's coupling is the kinetic energy that the held neighbours would have as free masses, as a share of its own. It's stated from 4%, where the band is less sure, and the band is left out from 8%, or from 30% for a ligand's own motion. Some that are given still lie among the slab's own phonons, and would mix with them.", "assignments": "Our code makes the assignments, by each bond's share of the potential energy and the bends' kinetic energies. Shares are rough for bends, and for bonds in a ring or a bridge, so a name with a share under half is unsure too. “On” lists a group's bonded neighbours, and a dash says nothing of a bond's order. Symmetric and antisymmetric compare a bridge's bonds to like atoms, and otherwise the like bonds of the atom that is named first. A skeletal bend changes the directions of the named atom's bonds to heavy atoms. Its share is scaled down above 1100 cm⁻¹, where such motion is mostly recoil. A group is called hydrogen-bonded if its H points towards a C, N, O or F within 2.2 Å, and weakly so within 2.6 Å. Those limits are 2.3 and 2.9 Å for a heavier chalcogen or halogen, and 1.8 and 2.05 Å for a hydride. A force constant is the Cartesian one between the bond's two atoms, along the bond, and not a valence one.", "intensities": "An intensity is the usual double-harmonic one, per mole of cells, for only the named directions of the field. The normal one is from the slope of the whole cell's dipole, so it includes the slab's screening, and is that for a field in the vacuum. That slope is found from the forces in fields of ±0.1 V/Å. The in-plane one sums both directions, from PBEsol's Born charges by perturbation theory, with no dipole correction. These are rough on so few k-points, and what their sum misses zero by is taken off the slab's own heavy atoms. ", "anharmonicity": "“With anharmonicity” is an estimate for stretches of H, which takes each bond as a Morse oscillator whose exponent is from DFT's forces at ±0.06 Å, with one exponent for all of a carbon's H. It's rough for hydrogen-bonded groups."}, "known_errors": ["Against 31 measured bands of groups on semiconductors, r²SCAN+rVV10's wavenumbers (with anharmonicity for stretches of H, and otherwise harmonic) are a median 0.6% off, or 12 cm⁻¹, with 12 too high. 30 are within 6%, and the worst is 7% off. Of 23 differences of 20 cm⁻¹ or more between like bands, 23 have the right sign, and their median error is 30%. That passed our marks, which were a median of 2.5%, nine in ten within 6%, four signs in five, and differences to 50%.", "Intensities weren't checked on surfaces. In 21 measured bands of 8 small gases, r²SCAN+rVV10's are a median 18% off, and lie between 0.7 and 1.6 times the measured ones, which are themselves unsure by 10 to 20%.", "On 10 structures, letting one more shell of atoms move moved the bands above 1200 cm⁻¹ by a median of under 0.1% (at most 0.9%), and moved or split the lower ones by a median 0.7% (at most 7.4%). The former's intensities of over 10 km/mol changed by a median of under 1% (at most 87%).", "On 10 structures, a cutoff of 800 eV with finer grids (or on a metal a finer k-mesh and semicore shells) moved the bands above 1200 cm⁻¹ by a median 0.4% (at most 0.9%), and moved or split the lower ones by a median 0.2% (at most 2.1%). The former's intensities of over 10 km/mol changed by a median 3% (at most 25%).", "Wavenumbers are unscaled, and are for this one structure at rest, with its periodic images moving in phase. Overtones, Fermi resonances, line widths, temperature, other conformers and sites, and coupling to groups that are held are all left out."], "before_the_step": {"moving_atoms": "Zn₄H₇S₄", "modes_given": "19 of 45", "bands": [{"assignment": "S–H stretch of SH on Zn", "at": "S61", "modes": 1, "harmonic_per_cm": {"r²SCAN+rVV10": 2650, "rev-vdW-DF2": 2551, "PBEsol": 2586}, "with_anharmonicity_per_cm": 2543, "harmonic_with_D_per_cm": 1902, "normal_intensity_km_per_mol": {"r²SCAN+rVV10": 0.0, "rev-vdW-DF2": 0.1, "PBEsol": 0.1}, "bond_Å": {"r²SCAN+rVV10": 1.344, "rev-vdW-DF2": 1.358, "PBEsol": 1.358}, "force_constant_eV_per_Å2": 25.0}, {"assignment": "less bonded S–H stretch of hydrogen-bonded SH₂ on Zn", "at": "S67 S69", "modes": 2, "harmonic_per_cm": {"r²SCAN+rVV10": 2447, "rev-vdW-DF2": 2341, "PBEsol": 2221}, "range_per_cm": [2444, 2451], "with_anharmonicity_per_cm": 2307, "harmonic_with_D_per_cm": 1756, "normal_intensity_km_per_mol": {"r²SCAN+rVV10": 0.2, "rev-vdW-DF2": 0.5, "PBEsol": 6.7}, "bond_Å": {"r²SCAN+rVV10": 1.362, "rev-vdW-DF2": 1.378, "PBEsol": 1.393}, "force_constant_eV_per_Å2": 21.3, "hydrogen_bond": "2.55 Å from H to S"}, {"assignment": "S–H stretch of weakly hydrogen-bonded SH₂ on Zn", "at": "S65", "modes": 1, "harmonic_per_cm": {"r²SCAN+rVV10": 2390, "rev-vdW-DF2": 2286, "PBEsol": 2203}, "with_anharmonicity_per_cm": 2233, "harmonic_with_D_per_cm": 1717, "bond_Å": {"r²SCAN+rVV10": 1.364, "rev-vdW-DF2": 1.38, "PBEsol": 1.391}, "force_constant_eV_per_Å2": 20.9, "hydrogen_bond": "2.40 Å from H to S"}, {"assignment": "S–H stretch of weakly hydrogen-bonded SH₂ on Zn", "at": "S65", "modes": 1, "harmonic_per_cm": {"r²SCAN+rVV10": 2338, "rev-vdW-DF2": 2240, "PBEsol": 2158}, "with_anharmonicity_per_cm": 2172, "harmonic_with_D_per_cm": 1682, "normal_intensity_km_per_mol": {"r²SCAN+rVV10": 1.4, "rev-vdW-DF2": 2.1, "PBEsol": 9.9}, "bond_Å": {"r²SCAN+rVV10": 1.368, "rev-vdW-DF2": 1.383, "PBEsol": 1.393}, "force_constant_eV_per_Å2": 20.2, "hydrogen_bond": "2.44 Å from H to S"}, {"assignment": "S–H stretch of hydrogen-bonded SH₂ on Zn", "at": "S67", "modes": 1, "harmonic_per_cm": {"r²SCAN+rVV10": 2247, "rev-vdW-DF2": 2150, "PBEsol": 2057}, "with_anharmonicity_per_cm": 2064, "harmonic_with_D_per_cm": 1615, "bond_Å": {"r²SCAN+rVV10": 1.375, "rev-vdW-DF2": 1.391, "PBEsol": 1.404}, "force_constant_eV_per_Å2": 18.5, "hydrogen_bond": "2.25 Å from H to S"}, {"assignment": "S–H stretch of hydrogen-bonded SH₂ on Zn", "at": "S69", "modes": 1, "harmonic_per_cm": {"r²SCAN+rVV10": 2177, "rev-vdW-DF2": 2106, "PBEsol": 1997}, "with_anharmonicity_per_cm": 1983, "harmonic_with_D_per_cm": 1565, "bond_Å": {"r²SCAN+rVV10": 1.381, "rev-vdW-DF2": 1.396, "PBEsol": 1.411}, "force_constant_eV_per_Å2": 17.4, "hydrogen_bond": "2.19 Å from H to S"}, {"assignment": "scissor of SH₂ on Zn", "at": "S65 S67 S69", "modes": 3, "harmonic_per_cm": {"r²SCAN+rVV10": 1150, "rev-vdW-DF2": 1117, "PBEsol": 1087}, "range_per_cm": [1138, 1170], "harmonic_with_D_per_cm": 826}, {"assignment": "wag of SH₂ on Zn", "at": "S67 S69", "share_percent": 69, "mixed_with": "rock of SH₂ on Zn (30%)", "modes": 2, "harmonic_per_cm": {"r²SCAN+rVV10": 637, "rev-vdW-DF2": 626, "PBEsol": 665}, "range_per_cm": [625, 650], "harmonic_with_D_per_cm": 459, "normal_intensity_km_per_mol": {"r²SCAN+rVV10": 0.1, "rev-vdW-DF2": 0.1, "PBEsol": 0.0}}, {"assignment": "rock of SH₂ on Zn", "at": "S65 S67 S69", "share_percent": 72, "mixed_with": "wag of SH₂ on Zn (22%)", "modes": 3, "harmonic_per_cm": {"r²SCAN+rVV10": 601, "rev-vdW-DF2": 595, "PBEsol": 633}, "range_per_cm": [586, 603], "by_field_per_cm": {"normal": 592, "in_plane": 602}, "harmonic_with_D_per_cm": 431}, {"assignment": "bend of SH on Zn", "at": "S61", "modes": 1, "harmonic_per_cm": {"r²SCAN+rVV10": 575, "rev-vdW-DF2": 568, "PBEsol": 547}, "harmonic_with_D_per_cm": 417}, {"assignment": "wag of SH₂ on Zn", "at": "S65", "modes": 1, "harmonic_per_cm": {"r²SCAN+rVV10": 523, "rev-vdW-DF2": 524, "PBEsol": 563}, "harmonic_with_D_per_cm": 380, "normal_intensity_km_per_mol": {"r²SCAN+rVV10": 1.2, "rev-vdW-DF2": 0.7, "PBEsol": 2.4}}, {"assignment": "torsion of SH on Zn", "at": "S61", "share_percent": 70, "mixed_with": "torsion of SH₂ on Zn (28%)", "coupling_percent": 5, "modes": 1, "harmonic_per_cm": {"r²SCAN+rVV10": 424, "rev-vdW-DF2": 426, "PBEsol": 455}, "harmonic_with_D_per_cm": 302, "normal_intensity_km_per_mol": {"r²SCAN+rVV10": 0.0, "rev-vdW-DF2": 0.1, "PBEsol": 0.3}}, {"assignment": "Zn–S stretch of SH on Zn", "at": "S61", "coupling_percent": 6, "modes": 1, "harmonic_per_cm": {"r²SCAN+rVV10": 311, "rev-vdW-DF2": 298}, "harmonic_with_D_per_cm": 307, "bond_Å": {"r²SCAN+rVV10": 2.28, "rev-vdW-DF2": 2.296, "PBEsol": 2.287}, "force_constant_eV_per_Å2": 6.3}], "strongest_left_out_for_their_coupling": ["torsion of SH₂ on Zn"], "agreement": "rev-vdW-DF2's wavenumbers lie a mean 2.7% below r²SCAN+rVV10's, and it agrees on the order of 18 of 18 pairs of bands 20 to 200 cm⁻¹ apart. PBEsol's wavenumbers lie a mean 2.5% below r²SCAN+rVV10's, and it agrees on the order of 16 of 17 pairs of bands 20 to 200 cm⁻¹ apart.", "positions_Å": "Zn49 4.02 0.08 12.58; Zn51 7.65 -0.16 12.43; Zn52 7.66 -5.42 12.44; Zn53 11.29 -0.01 12.44; S61 3.96 1.37 14.46; H62 4.41 0.39 15.26; S65 7.71 1.17 14.49; H66 6.40 1.54 14.42; S67 7.40 -4.05 14.42; H68 6.89 -2.95 13.76; S69 11.59 1.36 14.41; H70 12.86 0.95 14.70; H74 6.13 -4.46 14.72; H75 8.21 2.31 13.92; H77 12.12 2.45 13.75"}, "after_the_step": {"moving_atoms": "MoZn₄H₆S₄O₂Cl", "modes_given": "21 of 54", "bands": [{"assignment": "S–H stretch of hydrogen-bonded SH₂ on Zn", "at": "S69", "modes": 1, "harmonic_per_cm": {"r²SCAN+rVV10": 2546, "rev-vdW-DF2": 2428, "PBEsol": 2190}, "with_anharmonicity_per_cm": 2423, "harmonic_with_D_per_cm": 1828, "bond_Å": {"r²SCAN+rVV10": 1.353, "rev-vdW-DF2": 1.368, "PBEsol": 1.391}, "force_constant_eV_per_Å2": 23.1, "hydrogen_bond": "2.13 Å from H to O"}, {"assignment": "S–H stretch of weakly hydrogen-bonded SH₂ on Zn", "at": "S65", "modes": 1, "harmonic_per_cm": {"r²SCAN+rVV10": 2486, "rev-vdW-DF2": 2381, "PBEsol": 2346}, "with_anharmonicity_per_cm": 2346, "harmonic_with_D_per_cm": 1786, "bond_Å": {"r²SCAN+rVV10": 1.356, "rev-vdW-DF2": 1.371, "PBEsol": 1.378}, "force_constant_eV_per_Å2": 22.3, "hydrogen_bond": "2.47 Å from H to S"}, {"assignment": "S–H stretch of weakly hydrogen-bonded SH₂ on Zn", "at": "S65", "modes": 1, "harmonic_per_cm": {"r²SCAN+rVV10": 2397, "rev-vdW-DF2": 2289, "PBEsol": 2138}, "with_anharmonicity_per_cm": 2243, "harmonic_with_D_per_cm": 1723, "bond_Å": {"r²SCAN+rVV10": 1.364, "rev-vdW-DF2": 1.38, "PBEsol": 1.397}, "force_constant_eV_per_Å2": 21.0, "hydrogen_bond": "2.43 Å from H to S"}, {"assignment": "symmetric S–H stretch of hydrogen-bonded SH₂ on Zn", "at": "S67", "modes": 1, "harmonic_per_cm": {"r²SCAN+rVV10": 2379, "rev-vdW-DF2": 2277, "PBEsol": 2177}, "with_anharmonicity_per_cm": 2221, "harmonic_with_D_per_cm": 1707, "bond_Å": {"r²SCAN+rVV10": 1.368, "rev-vdW-DF2": 1.384, "PBEsol": 1.4}, "force_constant_eV_per_Å2": 20.1, "hydrogen_bond": "2.48 Å from H to S"}, {"assignment": "antisymmetric S–H stretch of hydrogen-bonded SH₂ on Zn", "at": "S67", "modes": 1, "harmonic_per_cm": {"r²SCAN+rVV10": 2323, "rev-vdW-DF2": 2221, "PBEsol": 2093}, "with_anharmonicity_per_cm": 2157, "harmonic_with_D_per_cm": 1671, "bond_Å": {"r²SCAN+rVV10": 1.368, "rev-vdW-DF2": 1.384, "PBEsol": 1.397}, "force_constant_eV_per_Å2": 19.8, "hydrogen_bond": "2.30 Å from H to S"}, {"assignment": "S–H stretch of hydrogen-bonded SH₂ on Zn", "at": "S69", "modes": 1, "harmonic_per_cm": {"r²SCAN+rVV10": 2264, "rev-vdW-DF2": 2182, "PBEsol": 2097}, "with_anharmonicity_per_cm": 2082, "harmonic_with_D_per_cm": 1629, "bond_Å": {"r²SCAN+rVV10": 1.375, "rev-vdW-DF2": 1.389, "PBEsol": 1.4}, "force_constant_eV_per_Å2": 19.1, "hydrogen_bond": "2.32 Å from H to S"}, {"assignment": "scissor of SH₂ on Zn", "at": "S65 S67 S69", "modes": 3, "harmonic_per_cm": {"r²SCAN+rVV10": 1156, "rev-vdW-DF2": 1122, "PBEsol": 1100}, "range_per_cm": [1154, 1170], "harmonic_with_D_per_cm": 829, "normal_intensity_km_per_mol": {"r²SCAN+rVV10": 1.4, "rev-vdW-DF2": 1.5, "PBEsol": 1.7}}, {"assignment": "Mo–O stretch of O on Mo", "at": "O80", "modes": 1, "harmonic_per_cm": {"r²SCAN+rVV10": 1009, "rev-vdW-DF2": 974, "PBEsol": 994}, "harmonic_with_D_per_cm": 1009, "bond_Å": {"r²SCAN+rVV10": 1.684, "rev-vdW-DF2": 1.697, "PBEsol": 1.687}, "force_constant_eV_per_Å2": 49.8}, {"assignment": "Mo–O stretch of O on Mo", "at": "O81", "modes": 1, "harmonic_per_cm": {"r²SCAN+rVV10": 940, "rev-vdW-DF2": 910, "PBEsol": 909}, "harmonic_with_D_per_cm": 940, "bond_Å": {"r²SCAN+rVV10": 1.709, "rev-vdW-DF2": 1.722, "PBEsol": 1.718}, "force_constant_eV_per_Å2": 43.9}, {"assignment": "rock of SH₂ on Zn", "at": "S69", "mixed_with": "wag of SH₂ on Zn (17%)", "modes": 1, "harmonic_per_cm": {"r²SCAN+rVV10": 644, "rev-vdW-DF2": 630, "PBEsol": 685}, "harmonic_with_D_per_cm": 460}, {"assignment": "wag of SH₂ on Zn", "at": "S67", "modes": 1, "harmonic_per_cm": {"r²SCAN+rVV10": 611, "rev-vdW-DF2": 611, "PBEsol": 650}, "harmonic_with_D_per_cm": 444, "normal_intensity_km_per_mol": {"r²SCAN+rVV10": 1.6, "rev-vdW-DF2": 1.2, "PBEsol": 0.4}, "in_plane_intensity_km_per_mol": {"PBEsol": 1.5}}, {"assignment": "rock of SH₂ on Zn", "at": "S65 S67", "modes": 2, "harmonic_per_cm": {"r²SCAN+rVV10": 589, "rev-vdW-DF2": 582, "PBEsol": 631}, "range_per_cm": [584, 599], "harmonic_with_D_per_cm": 419, "normal_intensity_km_per_mol": {"r²SCAN+rVV10": 0.3, "rev-vdW-DF2": 0.1, "PBEsol": 0.2}}, {"assignment": "wag of SH₂ on Zn", "at": "S69", "mixed_with": "rock of SH₂ on Zn (16%)", "modes": 1, "harmonic_per_cm": {"r²SCAN+rVV10": 546, "rev-vdW-DF2": 553, "PBEsol": 620}, "harmonic_with_D_per_cm": 396, "normal_intensity_km_per_mol": {"r²SCAN+rVV10": 1.7, "rev-vdW-DF2": 1.3, "PBEsol": 1.0}}, {"assignment": "wag of SH₂ on Zn", "at": "S65", "modes": 1, "harmonic_per_cm": {"r²SCAN+rVV10": 495, "rev-vdW-DF2": 499, "PBEsol": 532}, "harmonic_with_D_per_cm": 360}, {"assignment": "Mo–S stretch of S on Mo and Zn", "at": "S61", "modes": 1, "harmonic_per_cm": {"r²SCAN+rVV10": 460, "rev-vdW-DF2": 448, "PBEsol": 459}, "harmonic_with_D_per_cm": 463, "bond_Å": {"r²SCAN+rVV10": 2.251, "rev-vdW-DF2": 2.26, "PBEsol": 2.245}, "force_constant_eV_per_Å2": 15.9}, {"assignment": "Mo–Cl stretch of Cl on Mo", "at": "Cl82", "mixed_with": "skeletal bend at Mo on Cl, two O and S (17%)", "modes": 1, "harmonic_per_cm": {"r²SCAN+rVV10": 424, "rev-vdW-DF2": 413, "PBEsol": 429}, "harmonic_with_D_per_cm": 425, "normal_intensity_km_per_mol": {"r²SCAN+rVV10": 1.8, "rev-vdW-DF2": 1.6, "PBEsol": 1.7}, "bond_Å": {"r²SCAN+rVV10": 2.27, "rev-vdW-DF2": 2.275, "PBEsol": 2.253}, "force_constant_eV_per_Å2": 14.9}, {"assignment": "skeletal bend at Mo on Cl, two O and S", "at": "Mo79", "share_percent": 78, "modes": 1, "harmonic_per_cm": {"r²SCAN+rVV10": 329, "rev-vdW-DF2": 317, "PBEsol": 316}, "harmonic_with_D_per_cm": 328, "normal_intensity_km_per_mol": {"r²SCAN+rVV10": 0.0, "rev-vdW-DF2": 0.0, "PBEsol": 0.2}, "in_plane_intensity_km_per_mol": {"PBEsol": 1.5}}, {"assignment": "torsion of SH₂ on Zn", "at": "S65", "coupling_percent": 4, "modes": 1, "harmonic_per_cm": {"r²SCAN+rVV10": 306, "rev-vdW-DF2": 315, "PBEsol": 352}, "harmonic_with_D_per_cm": 223}], "agreement": "rev-vdW-DF2's wavenumbers lie a mean 2.4% below r²SCAN+rVV10's, and it agrees on the order of 40 of 40 pairs of bands 20 to 200 cm⁻¹ apart. PBEsol's wavenumbers lie a mean 0.7% below r²SCAN+rVV10's, and it agrees on the order of 37 of 40 pairs of bands 20 to 200 cm⁻¹ apart.", "positions_Å": "Zn49 3.99 0.05 12.47; Zn51 7.65 -0.21 12.42; Zn52 7.71 -5.38 12.44; Zn53 11.23 -0.01 12.40; S61 4.02 1.48 14.33; S65 7.79 1.11 14.50; H66 6.49 1.49 14.51; S67 7.41 -4.04 14.44; H68 6.92 -2.94 13.79; S69 11.37 1.35 14.38; H70 12.27 0.53 14.98; H74 6.13 -4.44 14.71; H75 8.25 2.26 13.92; H77 12.31 2.23 13.89; Mo79 3.67 0.03 16.01; O80 3.29 0.93 17.38; O81 2.32 -0.92 15.58; Cl82 5.52 -1.24 16.39"}, "difference_spectrum": {"about": "r²SCAN+rVV10's harmonic spectrum of the moving groups alone, after the step less before, for a field along the normal, with Gaussian lines 20 cm⁻¹ wide at half height. These are its largest peaks above 1070 cm⁻¹ that come from the bands given, each as the km/mol of one line of the same height. A band that only shifts makes a loss beside a gain, though one of the two can be too low or too weak to be listed. Gases aren't included. Nor are any groups that were held, whose intensities can change by as much or more, as an adsorbate screens or turns them.", "peaks": [{"per_cm": 2546, "mostly": "S–H stretch of hydrogen-bonded SH₂ on Zn"}, {"per_cm": 2486, "mostly": "S–H stretch of weakly hydrogen-bonded SH₂ on Zn"}, {"per_cm": 2403, "mostly": "S–H stretch of weakly hydrogen-bonded SH₂ on Zn"}, {"per_cm": 2387, "mostly": "S–H stretch of weakly hydrogen-bonded SH₂ on Zn"}, {"per_cm": 2370, "mostly": "symmetric S–H stretch of hydrogen-bonded SH₂ on Zn"}, {"per_cm": 2323, "mostly": "antisymmetric S–H stretch of hydrogen-bonded SH₂ on Zn"}, {"per_cm": 2266, "mostly": "S–H stretch of hydrogen-bonded SH₂ on Zn"}, {"per_cm": 2246, "mostly": "S–H stretch of hydrogen-bonded SH₂ on Zn"}, {"per_cm": 2177, "mostly": "S–H stretch of hydrogen-bonded SH₂ on Zn"}, {"per_cm": 1170, "mostly": "scissor of SH₂ on Zn"}, {"per_cm": 1137, "mostly": "scissor of SH₂ on Zn"}], "held_groups": "By PBEsol's forces in fields of ±0.1 V/Å, and with each bond as a local mode, the held bonds' stretches' summed normal intensity goes from 45 to 34 km/mol for 5 S–H."}, "run_times": ["r²SCAN+rVV10 relaxation in VASP, after a rough warm-up in PBEsol, 2 runs (78 to 81 atoms): 3,406 to 3,747 s each on 32 vCPUs (AMD EPYC, Intel Xeon).", "r²SCAN+rVV10 force constants and dipole derivatives by finite differences in VASP, after a rough warm-up in PBEsol, 13 runs (78 to 81 atoms): 1,855 to 15,320 s each on 32 vCPUs (AMD EPYC, Intel Xeon).", "r²SCAN+rVV10 forces in two fields along the normal in VASP, after a rough warm-up in PBEsol, 2 runs (78 to 81 atoms): 1,234 to 2,063 s each on 32 vCPUs (AMD EPYC).", "rev-vdW-DF2 relaxation in VASP, after a rough warm-up in PBEsol, 2 runs (78 to 81 atoms): 1,865 to 4,198 s each on 16 vCPUs (AMD EPYC).", "rev-vdW-DF2 force constants and dipole derivatives by finite differences in VASP, after a rough warm-up in PBEsol, 11 runs (78 to 81 atoms): 2,645 to 22,562 s each on 16 vCPUs (AMD EPYC, Intel Xeon).", "rev-vdW-DF2 forces in two fields along the normal in VASP, after a rough warm-up in PBEsol, 2 runs (78 to 81 atoms): 1,018 to 1,828 s each on 16 vCPUs (AMD EPYC).", "PBEsol relaxation in VASP, after a rough warm-up in PBEsol, 2 runs (78 to 81 atoms): 1,357 to 3,154 s each on 16 vCPUs (AMD EPYC).", "PBEsol force constants and dipole derivatives by finite differences in VASP, after a rough warm-up in PBEsol, 11 runs (78 to 81 atoms): 1,210 to 16,160 s each on 16 vCPUs (AMD EPYC, Intel Xeon).", "PBEsol Born charges by perturbation theory in VASP, after a rough warm-up in PBEsol, 2 runs (78 to 81 atoms): 5,869 to 9,569 s each on 16 vCPUs (AMD EPYC).", "PBEsol forces in two fields along the normal in VASP, after a rough warm-up in PBEsol, 2 runs (78 to 81 atoms): 981 to 1,224 s each on 16 vCPUs (AMD EPYC)."]}